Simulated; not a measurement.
{"formula": "DyCoC", "space_group": "P4_2/mmc", "property": "magnetic ground state among collinear orders", "method": {"name": "r²SCAN", "program": "our DFT code", "known_error": "On metals of V to Ni other than oxides and halides in our tests, it told rightly whether a magnet has a net moment or is an antiferromagnet in 82 of 96, made strong magnets' net moments 14% too large on average, and gave moments to 13 of 22 that have no magnetic order. Its competing phases and elements may have used one too. Put on one zero, their energies agreed within 0.13 meV per atom in nine of ten, but about one magnetic run in fifty ended in another state."}, "notes": ["The moments are spins alone, and a site's is that within a sphere whose radius is about 0.4 of its atom's shortest bond.", "Dy is calculated as trivalent, with its 4f electrons held in the core, so their moment and levels are left out. Its PAW file is pslibrary's, regenerated with an added f projector that was set by agreement with VASP.", "r²SCAN can give a metal moments that are too large, or that the real one lacks, and can choose the wrong order."], "caution": "Some of these results are doubtful; see the notes after them.", "structure": {"cell": {"a": 3.626, "c": 6.91}, "sites": [["Dy", "2e", 0, 0, 0.25], ["Co", "2b", 0.5, 0.5, 0], ["C", "2c", 0, 0.5, 0]], "relaxed_in": "r²SCAN", "starting_structure": "a calculated one from the Materials Project"}, "values": {"magnetic_order_without_4f_moments": "antiferromagnetic", "kind_of_order_is_decided_in_this_method": true, "net_moment_without_4f_moments_μB_per_formula_unit": 0.0, "site_moments_without_4f_moments_μB": {"Co": [1.33, -1.33]}, "list_of_orders": [{"order": "the ground state's order (spins opposed in half of the Co–Co pairs at 3.45 Å, all of the bridged Co–Co pairs at 3.62 Å, none of the other Co–Co pairs at 3.62 Å and all of the Co–Co pairs at 6.89 Å)", "energy_meV_per_magnetic_atom": -67}, {"order": "spins opposed in half of the Co–Co pairs at 3.45 Å, all of the bridged Co–Co pairs at 3.62 Å, none of the other Co–Co pairs at 3.62 Å and none of the Co–Co pairs at 6.89 Å", "energy_meV_per_magnetic_atom": -60}, {"order": "spins opposed in all of the Co–Co pairs at 3.45 Å, all of the bridged Co–Co pairs at 3.62 Å, all of the other Co–Co pairs at 3.62 Å and none of the Co–Co pairs at 6.89 Å", "energy_meV_per_magnetic_atom": -50}, {"order": "parallel spins", "energy_meV_per_magnetic_atom": 0}]}, "ground_state": {"method": "r²SCAN", "program": "our DFT code", "energy_above_hull_meV_per_atom": 0}, "notes_on_the_results": {"notes": ["By their coarse meshes of k-points, the list's energies can be several meV off.", "Spins are opposed in half of the Co–Co pairs at 3.46 Å and in half at 3.63 Å.", "This is the lowest state found from 12 collinear starts. The list's distances and energies, per Co, are from rougher runs with fewer k-points, on the structure relaxed from parallel spins. With the two compared states relaxed and with the full k-points, this state lies 65 meV per Co below parallel spins. The list leaves out further states, from −41 up."]}}